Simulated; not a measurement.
{"material": "Fm-3m PtSn₂(110) on Fm-3m CoSi₂(110)", "family": "joints between two conductors", "design": {"substrate": "CoSi2", "film": "PtSn2", "fit": 1}, "method": "One abrupt interface between two stoichiometric slabs in vacuum, at 0 K, with the film strained to the substrate. Indices are on the axes of each space group's standard setting. Each crystal was relaxed beforehand in r²SCAN+rVV10 in VASP. The learned potential PET-MAD ranked its faces and endings, and with D3 chose the arrangement, and but for magnetic metals and some other magnets set the film's thinning and inner displacements and each slab's far face, which DFT holds as they are. r²SCAN+rVV10 in our DFT code (PAW, 480 eV, dipole correction) relaxed up to 6 Å on each side of the interface, and the same atoms of each slab alone, for up to three pairs of endings. The values are those of the pair with the highest work of separation less the cost of its two cuts, which is the potential's less what the bare slabs gain in DFT.", "check_against_measurements": {"summary": "The works were compared with published values for 30 pairs. The 6 pairs of solid elements, whose values rest on estimated surface energies, were 0.27 J/m² off (root mean square), but the 24 of a metal on a carbide, nitride or boride, mostly measured as liquid drops and then raised by 28% (the median by which the solid metals' calculated surface energies exceed their liquids' measured surface tensions), were 1.3 J/m² too high on average, and their differences hardly beat predicting none (1.15 against 1.26 J/m²). The work functions of 41 faces, nearly all of elements, were 0.31 eV off, and 0.11 eV too low on average. Works between other compounds, and the distance, are unchecked. About a fifth of the library was added after this comparison: most of its magnets, ordered alloys and semimetals, every crystal of over 24 atoms, and those with Pr, Nd or a noble gas.", "properties": {"work of separation": {"bar": "missed, with an error in a change of 1.18 J/m², against a bar of 0.45 and 1.44 for predicting no change", "least_change_taken_as_resolved": "1.45 J/m²"}, "contact potential": {"bar": "missed, with an error in a change of 0.41 eV, against a bar of 0.30 and 0.82 for predicting no change", "least_change_taken_as_resolved": "0.45 eV"}}}, "warnings": ["Nothing tests how far the two crystals would react in time, or whether this interface could be grown. Other faces, endings or oxygen contents can give very different values."], "substrate": {"formula": "CoSi2", "space_group": "Fm-3m", "lattice_lengths_A": [5.308, 5.308, 5.308], "face": "(110)", "cells_in_the_ending": 1, "outer_planes_before_relaxing": "CoSi₂, CoSi₂ at 1.9 Å", "on_the_relaxed_bare_face": "each element's outermost atom lies at a depth of 0.0 Å for Co and 0.1 Å for Si", "bare_work_function_eV": 5.01}, "film": {"formula": "PtSn2", "space_group": "Fm-3m", "lattice_lengths_A": [6.455, 6.455, 6.455], "face": "(110)", "cells_in_the_ending": 1, "outer_planes_before_relaxing": "PtSn₂, PtSn₂ at 2.3 Å", "on_the_relaxed_bare_face": "each element's outermost atom lies at a depth of 0.0 Å for Sn and 0.3 Å for Pt", "note": "The lattice lengths are the unstrained crystal's, and the bare levels the strained film's.", "bare_work_function_eV": 4.56}, "fit": "2 cells of PtSn₂(110) on 3 of CoSi₂(110), with [001] along [1-1-2], in 59.8 Å² and 99 atoms; the film is strained by +0.7% and +0.7% in the plane and −0.7% along its normal", "values": {"work_of_separation_J_per_m2": 2.01, "shortest_distance_across_A": 2.6, "contact_potential_eV": -0.45}, "standard_errors": {}, "definitions": {"work_of_separation_J_per_m2": "The energy to part the interface into two relaxed slabs, with the film still strained.", "shortest_distance_across_A": "The shortest distance between an atom of the substrate and one of the film.", "contact_potential_eV": "The film's work function less the substrate's, on the bare faces that join."}, "search": ["the learned potential PET-MAD, with D3's dispersion, relaxed 32 placings, and has a work of separation of 2.14 J/m² for this one", "CoSi₂ ends, before relaxing and in one cell of its face, in CoSi₂, CoSi₂ at 1.9 Å", "PtSn₂ ends, before relaxing and in one cell of its face, in PtSn₂, PtSn₂ at 2.3 Å"], "other_endings": [], "bonding": "shortest distance across 2.60 Å (Sn–Co, the film's atom first); contacts within 1.17 times their covalent radii and 0.7 Å of both atoms' shortest: Sn–Co 6.7 per nm² at 2.60–2.62 Å, Sn–Si 6.7 per nm² at 2.63–2.65 Å, Pt–Co 3.3 per nm² at 2.67 Å, Pt–Si 6.7 per nm² at 2.78–2.85 Å", "structure": {"cell_A": [[3.753, 5.308, 0.0], [-7.507, 5.308, 0.0], [0.0, 0.0, 38.4]], "symbols": "Co Si Si Co Si Si Co Si Si Co Si Si Co Si Si Co Si Si Co Si Si Co Si Si Co Si Si Co Si Si Co Si Si Co Si Si Co Si Si Co Si Si Co Si Si Co Si Si Co Si Si Co Si Si Co Si Si Co Si Si Co Si Si Pt Sn Sn Pt Sn Sn Pt Sn Sn Pt Sn Sn Pt Sn Sn Pt Sn Sn Pt Sn Sn Pt Sn Sn Pt Sn Sn Pt Sn Sn Pt Sn Sn Pt Sn Sn", "substrate_atoms": 63, "positions_from_the_learned_potential_A": [[-3.76, 5.31, 6.8], [-1.88, 6.59, 6.87], [-5.63, 4.03, 6.87], [-1.88, 7.96, 8.67], [-3.75, 9.3, 8.65], [-3.75, 6.63, 8.65], [-3.76, 5.31, 10.52], [-1.88, 6.63, 10.55], [-5.63, 3.99, 10.55], [-1.88, 7.96, 12.4], [-3.75, 9.29, 12.4], [-3.75, 6.63, 12.4], [-3.76, 5.31, 14.29], [-1.89, 6.64, 14.28], [-1.87, 9.28, 14.28], [-1.87, 7.96, 16.24], [-3.73, 9.34, 16.1], [-3.73, 6.6, 16.18], [-3.75, 5.3, 18.14], [-1.73, 6.48, 17.92], [-5.76, 4.12, 17.92], [3.75, 5.31, 6.8], [-5.63, 6.59, 6.87], [1.87, 4.03, 6.87], [1.88, 2.66, 8.67], [-0.0, 3.99, 8.65], [0.0, 1.32, 8.65], [3.75, 5.31, 10.52], [-5.63, 6.63, 10.55], [1.88, 3.99, 10.55], [1.88, 2.65, 12.4], [-0.0, 3.98, 12.4], [-0.0, 1.33, 12.4], [-7.49, 5.32, 14.26], [-5.62, 6.64, 14.26], [1.88, 4.0, 14.24], [-5.57, 7.98, 16.11], [-0.01, 3.93, 16.1], [0.01, 1.37, 16.11], [-0.02, 0.19, 18.01], [-5.58, 6.65, 17.92], [2.07, 3.96, 17.94], [-0.0, 5.31, 6.8], [1.87, 6.59, 6.87], [-1.88, 4.03, 6.87], [-1.88, 2.66, 8.67], [-3.75, 3.99, 8.65], [0.0, 6.63, 8.65], [-0.0, 5.31, 10.52], [1.88, 6.63, 10.55], [-1.88, 3.99, 10.55], [-1.88, 2.65, 12.4], [-3.75, 3.98, 12.4], [0.0, 6.63, 12.4], [-0.02, 5.29, 14.26], [1.87, 6.62, 14.24], [-1.89, 3.98, 14.26], [-1.94, 2.63, 16.11], [-3.77, 4.01, 16.18], [-0.01, 6.57, 16.1], [0.03, 5.1, 18.01], [1.7, 6.63, 17.93], [-1.92, 3.95, 17.93], [0.0, 2.65, 31.33], [-4.68, 7.97, 31.6], [-6.57, 5.29, 31.59], [-3.76, 9.28, 29.18], [-0.96, 1.3, 29.26], [0.95, 4.0, 29.25], [-0.0, 2.65, 26.98], [-4.7, 7.95, 26.98], [-6.57, 5.31, 26.98], [-3.76, 9.28, 24.71], [-0.95, 1.31, 24.71], [0.94, 3.98, 24.71], [0.0, 2.65, 22.45], [-4.72, 7.97, 22.46], [-6.53, 5.24, 22.43], [-3.8, 9.26, 20.17], [-0.8, 1.27, 20.25], [0.8, 4.03, 20.25], [-3.75, 5.3, 31.33], [-0.93, 5.31, 31.6], [-2.82, 2.64, 31.59], [-0.0, 6.63, 29.18], [-4.71, 3.95, 29.26], [-2.8, 6.66, 29.25], [-3.76, 5.3, 26.98], [-0.95, 5.29, 26.98], [-2.81, 2.65, 26.98], [-0.0, 6.63, 24.71], [-4.7, 3.97, 24.71], [-2.81, 6.63, 24.71], [-3.75, 5.3, 22.47], [-0.98, 5.36, 22.43], [-2.79, 2.63, 22.46], [0.06, 6.66, 20.18], [-4.51, 3.9, 20.22], [-3.0, 6.7, 20.21]], "relaxed_positions_A": [[-3.76, 5.31, 6.8], [-1.88, 6.59, 6.87], [-5.63, 4.03, 6.87], [-1.88, 7.96, 8.67], [-3.75, 9.3, 8.65], [-3.75, 6.63, 8.65], [-3.76, 5.31, 10.52], [-1.88, 6.63, 10.55], [-5.63, 3.99, 10.55], [-1.88, 7.96, 12.4], [-3.75, 9.29, 12.4], [-3.75, 6.63, 12.4], [-3.75, 5.31, 14.29], [-1.89, 6.65, 14.31], [-1.87, 9.27, 14.31], [-1.88, 7.96, 16.28], [-3.74, 9.36, 16.13], [-3.73, 6.59, 16.2], [-3.75, 5.31, 18.16], [-1.71, 6.5, 17.98], [-5.79, 4.11, 17.98], [3.75, 5.31, 6.8], [-5.63, 6.59, 6.87], [1.87, 4.03, 6.87], [1.88, 2.66, 8.67], [-0.0, 3.99, 8.65], [0.0, 1.32, 8.65], [3.75, 5.31, 10.52], [-5.63, 6.63, 10.55], [1.88, 3.99, 10.55], [1.88, 2.65, 12.4], [0.0, 3.98, 12.4], [0.0, 1.33, 12.4], [-7.49, 5.32, 14.26], [-5.62, 6.65, 14.28], [1.89, 3.99, 14.27], [-5.58, 7.98, 16.16], [-0.0, 3.95, 16.12], [0.0, 1.36, 16.12], [-0.02, 0.19, 18.03], [-5.59, 6.64, 17.96], [2.06, 3.99, 17.95], [-0.0, 5.31, 6.8], [1.87, 6.59, 6.87], [-1.88, 4.03, 6.87], [-1.88, 2.66, 8.67], [-3.75, 3.99, 8.65], [0.0, 6.63, 8.65], [-0.0, 5.31, 10.52], [1.88, 6.63, 10.55], [-1.88, 3.99, 10.55], [-1.88, 2.65, 12.4], [-3.75, 3.98, 12.4], [0.0, 6.63, 12.4], [-0.02, 5.3, 14.26], [1.87, 6.63, 14.26], [-1.89, 3.97, 14.28], [-1.93, 2.64, 16.16], [-3.77, 4.02, 16.19], [-0.01, 6.56, 16.13], [0.02, 5.11, 18.03], [1.7, 6.62, 17.95], [-1.91, 3.97, 17.96], [0.01, 2.65, 31.38], [-4.68, 7.97, 31.65], [-6.57, 5.3, 31.65], [-3.75, 9.29, 29.23], [-0.96, 1.3, 29.31], [0.96, 4.01, 29.31], [-0.0, 2.65, 27.03], [-4.7, 7.95, 27.03], [-6.56, 5.31, 27.03], [-3.75, 9.29, 24.76], [-0.94, 1.32, 24.76], [0.94, 3.99, 24.76], [-0.0, 2.65, 22.54], [-4.72, 7.99, 22.49], [-6.54, 5.23, 22.45], [-3.81, 9.25, 20.2], [-0.77, 1.29, 20.27], [0.77, 4.01, 20.27], [-3.75, 5.31, 31.38], [-0.93, 5.32, 31.65], [-2.82, 2.65, 31.65], [0.0, 6.63, 29.23], [-4.71, 3.95, 29.31], [-2.8, 6.66, 29.31], [-3.75, 5.31, 27.03], [-0.94, 5.3, 27.03], [-2.81, 2.66, 27.03], [-0.0, 6.63, 24.76], [-4.7, 3.97, 24.76], [-2.81, 6.64, 24.76], [-3.75, 5.31, 22.56], [-0.96, 5.38, 22.45], [-2.78, 2.63, 22.49], [0.06, 6.67, 20.2], [-4.49, 3.91, 20.26], [-3.02, 6.7, 20.26]], "largest_force_eV_per_A": 0.014}, "run_times": ["structure search with the learned potential PET-MAD and D3 (99 atoms): 196 s on 16 vCPUs (AMD EPYC).", "r²SCAN+rVV10 relaxation of a slab in our DFT code, 3 runs (36 to 99 atoms): 41 to 285 s each on 16 vCPUs (AMD EPYC).", "r²SCAN+rVV10 single point of a slab in our DFT code, 3 runs (36 to 99 atoms): 49 to 144 s each on 16 vCPUs (AMD EPYC)."]}